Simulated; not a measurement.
{"material": "amorphous SiO₂/largely crystalline HfO₂ with an oxide layer of Bi, at 10.9×10¹⁴ cations/cm²", "family": "thinner and thicker dipole layers between amorphous silica and largely crystalline hafnia", "design": {"dopant": "Bi", "codopant": null, "share": 50, "cations": 12}, "added_cations_1e14_per_cm2": {"Bi": 10.88}, "method": "Learned potentials made this structure. NEP89 quenched the two films, and PET-MAD relaxed them, and then, with every mass set to 25 u, melted the middle of the stack at 5000 K, held it at 3200 K for 4.5 ps, cooled it to 1400 K in 9 ps and then to 100 K, and relaxed it. r²SCAN at 500 eV (PAW, Γ point, dipole correction) then relaxed it for up to 12 steps, towards 0.12 eV/Å. Atoms tagged 0 stayed where the potentials put them, and those tagged 2 moved as one body. The undoped stacks' and crystalline oxides' values were calculated beforehand in the DFT code, with the same PAW files. A threshold shift is the vacuum step of a blank, which is the same stack with a layer of HfO₂, less this stack's. The blank's layer has as many cations as this one. What HSE06 adds to the blank is taken from a blank with eight. No cell was tested for whether bonds still join the silica to the hafnia.", "check_against_measurements": "At this dose the method failed its check. With La, Al and Y, mean shifts from the blank were 0.37 V off, where predicting no shift gives 0.29, though the three came out in the measured order. From the stack with no layer, which wasn't the check's zero, they were 0.20 V off. The measured values were interpolated or scaled from other doses, and the other elements and quantities are unchecked at this one. No measured shift was compared for Bi.", "limits": "There is no silicon channel, gate metal or fixed charge, and the layer was put at the interface by hand. The potentials have no explicit long-range electrostatics. PET-MAD's energies favour large dipoles more than r²SCAN's do, so it probably exaggerates differences between layers. The slab's free faces can set its gap. The melt's height is fixed by an assumed volume for each oxide, which the added thickness mostly repeats.", "note": "This is one small glass. Its step scatters from glass to glass by 0.6 to 1.2 V, depending on the layer, so only the mean of many is a prediction. A state's shares are as the DFT code divides it among the atoms, and another division would give other shares.", "zero_of_the_shifts": "The blank only adds HfO₂ to HfO₂, which should shift nothing, yet its vacuum step lies 0.41 ± 0.05 V from that of the stack with no layer, for an unknown cause. So the zero of these shifts is unsure by about that much, and those from the blank were mostly more negative than the measured ones.", "threshold_shift_of_all_cells_V": {"mean": -0.987, "standard_error": 0.062, "cells": 127, "mean_from_the_stack_with_no_layer": -0.577}, "r2SCAN": {"vacuum_step_hafnia_less_silica_eV": -0.712, "slab_gap_eV": 3.275, "highest_filled_state_shares": {"O": 0.79, "Si": 0.0, "Hf": 0.04, "Bi": 0.17}, "lowest_empty_state_shares": {"O": 0.48, "Si": 0.04, "Hf": 0.01, "Bi": 0.48}, "threshold_shift_V": -1.065, "largest_force_left_eV_per_angstrom": 0.109, "dopants": {"Bi": {"effective_coordination_number": 3.56, "oxygen_bond_angstrom": 2.182, "share_of_its_oxygens_on_Si": 0.54, "share_of_its_oxygens_on_Hf": 0.46}}, "Si_O_Si_bridges": 37, "oxygens_on_one_Si": 22, "O_O_bonds": 0}, "structure_from_the_learned_potentials": {"cell_angstrom": [10.5, 10.5, 31.0], "elements": "O Si O Si O O O O O O Si O Si O O O O Si O Si O O O Si O O Si O O O O Si Si Si O O Si O Si O O O O O O O Si Si Si O Si O Si Si O Si O O O O Si O Si Si O O O O O O Si O O Hf O O O O O O O Hf O O Hf O O Hf Hf Hf Hf O O O O O Hf O O O O O Hf O Hf Hf Hf O Hf O Hf Hf O O O Hf O Hf Hf O O O O Hf O O O O O O Hf O O Hf O O Hf O O Hf Hf O O O O Bi O Bi O O O O O O Bi O Bi O O Bi Bi O O O Bi O Bi Bi O O O Bi Bi Bi", "tags": "100011000101101101011011100110011111000111001110001001111000010000000100112112122211122211122211212112212121122112112112212212222112221121122211111111111111111111111111111111", "positions_angstrom": [[8.818, 5.498, 10.407], [8.499, 0.38, 6.341], [6.005, 5.307, 7.933], [9.253, 5.872, 6.876], [3.193, 4.011, 11.935], [7.011, 3.654, 9.758], [2.183, 1.842, 8.122], [8.112, 10.235, 7.784], [0.698, 2.908, 6.201], [7.03, 1.245, 12.422], [9.8, 2.844, 7.048], [0.997, 6.059, 15.321], [1.057, 2.08, 9.265], [5.594, 0.103, 7.315], [1.562, 3.525, 9.857], [9.266, 3.065, 11.236], [1.512, 9.627, 7.79], [6.694, 8.254, 10.542], [10.091, 1.973, 8.385], [9.258, 6.914, 9.756], [4.31, 4.016, 9.575], [7.318, 10.379, 5.329], [6.588, 0.85, 9.794], [6.091, 0.514, 11.316], [6.286, 9.431, 11.605], [7.854, 5.862, 6.044], [1.434, 7.113, 6.027], [0.682, 2.992, 13.988], [6.268, 8.869, 9.102], [1.994, 0.681, 5.761], [9.397, 4.352, 7.415], [10.174, 6.552, 16.108], [2.054, 2.316, 14.606], [2.916, 4.297, 10.377], [9.13, 7.426, 15.216], [3.596, 6.742, 14.417], [5.011, 2.874, 6.126], [5.503, 6.865, 5.826], [4.252, 7.87, 5.834], [8.327, 8.055, 10.455], [2.64, 8.384, 9.795], [1.176, 1.034, 10.516], [9.069, 6.907, 8.139], [4.816, 9.271, 5.118], [0.273, 7.252, 10.155], [1.912, 7.549, 12.219], [8.092, 4.117, 10.886], [2.5, 8.381, 8.182], [2.096, 2.129, 6.517], [8.59, 2.023, 6.319], [1.809, 7.224, 10.657], [5.71, 4.23, 5.545], [5.738, 3.947, 8.809], [7.144, 1.125, 14.111], [8.462, 2.061, 14.344], [5.004, 6.43, 15.118], [2.386, 1.004, 13.634], [1.685, 7.072, 7.646], [0.053, 6.23, 5.908], [9.991, 10.393, 6.035], [1.025, 9.971, 6.26], [4.553, 1.012, 11.532], [6.66, 10.376, 8.496], [6.28, 5.552, 6.332], [3.852, 8.416, 7.3], [5.303, 1.534, 5.244], [3.381, 3.003, 6.092], [5.571, 2.79, 7.671], [1.128, 8.597, 5.432], [3.24, 3.445, 14.556], [5.718, 0.02, 5.691], [2.946, 6.941, 5.341], [3.006, 8.666, 16.737], [6.25, 6.594, 21.572], [6.383, 9.221, 24.062], [8.138, 10.419, 22.293], [2.844, 5.468, 20.134], [6.38, 3.974, 24.064], [1.108, 5.452, 22.179], [8.133, 3.648, 25.875], [8.132, 8.899, 25.875], [4.63, 5.088, 24.357], [5.817, 7.15, 19.476], [2.567, 8.066, 19.615], [1.16, 9.503, 20.264], [9.881, 9.222, 24.059], [1.139, 1.206, 25.822], [8.131, 10.337, 24.349], [2.574, 1.682, 18.157], [4.366, 3.991, 20.492], [9.666, 1.186, 21.756], [9.884, 1.247, 23.868], [4.633, 1.206, 25.822], [2.879, 3.975, 24.064], [9.882, 0.111, 20.139], [2.54, 3.127, 21.305], [4.633, 10.336, 24.35], [1.196, 10.433, 18.227], [1.13, 3.646, 25.882], [4.106, 0.649, 17.472], [4.951, 2.298, 21.36], [6.382, 6.498, 23.872], [2.881, 7.752, 25.454], [10.203, 3.017, 21.167], [2.881, 2.499, 25.449], [1.119, 4.27, 20.424], [9.882, 2.501, 25.45], [4.548, 5.284, 22.193], [3.101, 1.281, 21.786], [1.127, 8.899, 25.876], [1.132, 5.086, 24.357], [9.922, 6.844, 21.65], [7.997, 7.652, 21.27], [2.884, 1.252, 23.862], [1.238, 8.051, 21.887], [2.898, 6.861, 21.691], [4.627, 3.646, 25.878], [8.358, 4.015, 20.643], [7.67, 8.679, 16.025], [9.885, 3.971, 24.063], [8.125, 1.209, 25.819], [6.36, 4.779, 20.338], [1.138, 6.458, 25.826], [1.13, 10.338, 24.349], [3.792, 3.145, 18.795], [2.886, 6.502, 23.87], [2.88, 9.226, 24.067], [9.881, 6.498, 23.872], [8.134, 6.458, 25.828], [7.85, 7.419, 17.657], [6.374, 0.848, 21.715], [6.38, 1.248, 23.863], [4.633, 8.896, 25.875], [6.383, 7.75, 25.454], [9.019, 9.803, 17.044], [1.163, 0.304, 22.085], [9.882, 7.754, 25.451], [4.648, 7.807, 21.674], [7.826, 2.26, 21.412], [6.38, 2.501, 25.447], [8.134, 5.088, 24.355], [4.632, 6.455, 25.832], [4.586, 10.478, 22.281], [8.182, 5.322, 22.231], [0.392, 7.613, 17.21], [2.649, 0.032, 11.754], [5.749, 1.698, 14.688], [9.792, 3.233, 17.249], [5.729, 5.211, 14.225], [6.108, 6.908, 11.227], [4.842, 6.175, 16.711], [2.53, 5.858, 10.218], [8.379, 3.54, 18.703], [5.958, 9.261, 17.081], [7.217, 6.372, 13.009], [6.395, 10.302, 20.037], [6.61, 5.783, 18.029], [7.24, 4.402, 12.238], [6.144, 7.582, 14.854], [4.819, 9.209, 19.111], [4.459, 10.014, 15.799], [1.858, 1.805, 16.149], [1.004, 3.272, 18.575], [7.39, 10.112, 14.592], [2.489, 6.911, 17.731], [10.235, 8.055, 19.952], [8.38, 8.976, 19.389], [0.562, 9.685, 16.442], [2.781, 0.511, 19.977], [9.503, 5.271, 16.832], [9.903, 5.416, 20.192], [2.035, 5.684, 13.517], [4.946, 3.279, 13.238], [9.877, 1.804, 12.786]]}, "structure_after_r2SCAN": {"cell_angstrom": [10.5, 10.5, 31.0], "elements": "O Si O Si O O O O O O Si O Si O O O O Si O Si O O O Si O O Si O O O O Si Si Si O O Si O Si O O O O O O O Si Si Si O Si O Si Si O Si O O O O Si O Si Si O O O O O O Si O O Hf O O O O O O O Hf O O Hf O O Hf Hf Hf Hf O O O O O Hf O O O O O Hf O Hf Hf Hf O Hf O Hf Hf O O O Hf O Hf Hf O O O O Hf O O O O O O Hf O O Hf O O Hf O O Hf Hf O O O O Bi O Bi O O O O O O Bi O Bi O O Bi Bi O O O Bi O Bi Bi O O O Bi Bi Bi", "tags": "100011000101101101011011100110011111000111001110001001111000010000000100112112122211122211122211212112212121122112112112212212222112221121122211111111111111111111111111111111", "positions_angstrom": [[8.77, 5.533, 10.419], [8.499, 0.38, 6.341], [6.005, 5.307, 7.933], [9.253, 5.872, 6.876], [2.998, 3.854, 11.832], [6.982, 3.667, 9.779], [2.183, 1.842, 8.122], [8.112, 10.235, 7.784], [0.698, 2.908, 6.201], [6.915, 1.427, 12.341], [9.8, 2.844, 7.048], [0.718, 6.296, 15.055], [1.045, 2.165, 9.234], [5.594, 0.103, 7.315], [1.504, 3.683, 9.646], [9.228, 3.106, 11.203], [1.512, 9.627, 7.79], [6.701, 8.311, 10.553], [10.091, 1.973, 8.385], [9.236, 6.928, 9.753], [4.297, 4.063, 9.558], [7.318, 10.379, 5.329], [6.563, 0.889, 9.751], [6.046, 0.58, 11.27], [6.343, 9.52, 11.592], [7.854, 5.862, 6.044], [1.434, 7.113, 6.027], [0.552, 3.157, 13.797], [6.261, 8.886, 9.104], [1.994, 0.681, 5.761], [9.397, 4.352, 7.415], [9.916, 6.767, 15.89], [1.9, 2.505, 14.476], [2.866, 4.326, 10.311], [8.877, 7.668, 15.021], [3.403, 6.899, 14.27], [5.011, 2.874, 6.126], [5.503, 6.865, 5.826], [4.252, 7.87, 5.834], [8.329, 8.088, 10.448], [2.625, 8.422, 9.79], [1.165, 1.211, 10.546], [9.069, 6.907, 8.139], [4.816, 9.271, 5.118], [0.266, 7.228, 10.101], [1.77, 7.674, 12.188], [8.045, 4.157, 10.91], [2.5, 8.381, 8.182], [2.096, 2.129, 6.517], [8.59, 2.023, 6.319], [1.781, 7.276, 10.643], [5.71, 4.23, 5.545], [5.738, 3.947, 8.809], [7.002, 1.33, 14.024], [8.35, 2.21, 14.286], [4.806, 6.61, 14.974], [2.287, 1.167, 13.571], [1.685, 7.072, 7.646], [0.053, 6.23, 5.908], [9.991, 10.393, 6.035], [1.025, 9.971, 6.26], [4.488, 1.008, 11.453], [6.66, 10.376, 8.496], [6.28, 5.552, 6.332], [3.852, 8.416, 7.3], [5.303, 1.534, 5.244], [3.381, 3.003, 6.092], [5.571, 2.79, 7.671], [1.128, 8.597, 5.432], [3.097, 3.618, 14.488], [5.718, 0.02, 5.691], [2.946, 6.941, 5.341], [2.689, 8.933, 16.514], [5.892, 6.905, 21.35], [5.998, 9.552, 23.833], [7.76, 10.743, 22.062], [2.469, 5.766, 19.881], [5.995, 4.305, 23.834], [0.741, 5.767, 21.942], [7.748, 3.979, 25.645], [7.747, 9.23, 25.646], [4.245, 5.419, 24.128], [5.54, 7.448, 19.26], [2.195, 8.34, 19.403], [0.795, 9.814, 20.056], [9.496, 9.553, 23.829], [0.754, 1.536, 25.593], [7.746, 10.668, 24.12], [2.282, 1.952, 17.985], [4.001, 4.294, 20.269], [9.292, 1.498, 21.534], [9.499, 1.578, 23.638], [4.248, 1.536, 25.592], [2.494, 4.306, 23.835], [9.532, 0.436, 19.908], [2.174, 3.443, 21.069], [4.248, 10.667, 24.12], [0.881, 10.688, 18.019], [0.745, 3.977, 25.653], [3.817, 0.896, 17.315], [4.572, 2.63, 21.177], [5.997, 6.829, 23.643], [2.496, 8.083, 25.224], [9.832, 3.337, 20.963], [2.496, 2.83, 25.22], [0.742, 4.573, 20.199], [9.497, 2.832, 25.221], [4.167, 5.618, 21.952], [2.728, 1.604, 21.579], [0.742, 9.23, 25.647], [0.746, 5.417, 24.127], [9.555, 7.156, 21.431], [7.633, 7.983, 21.079], [2.499, 1.583, 23.632], [0.873, 8.367, 21.673], [2.527, 7.165, 21.461], [4.242, 3.977, 25.648], [8.003, 4.318, 20.434], [7.403, 8.886, 15.873], [9.5, 4.302, 23.834], [7.74, 1.54, 25.59], [6.0, 5.075, 20.123], [0.753, 6.789, 25.596], [0.745, 10.669, 24.119], [3.495, 3.432, 18.562], [2.501, 6.833, 23.64], [2.495, 9.557, 23.838], [9.496, 6.828, 23.643], [7.748, 6.788, 25.598], [7.63, 7.639, 17.494], [5.997, 1.18, 21.501], [5.995, 1.579, 23.634], [4.248, 9.226, 25.646], [5.998, 8.081, 25.225], [8.757, 10.036, 16.852], [0.79, 0.617, 21.86], [9.497, 8.085, 25.222], [4.277, 8.125, 21.393], [7.46, 2.569, 21.178], [5.995, 2.831, 25.218], [7.748, 5.418, 24.125], [4.247, 6.786, 25.602], [4.21, 10.8, 22.053], [7.805, 5.639, 21.999], [0.132, 7.809, 17.001], [2.578, 0.127, 11.739], [5.618, 1.933, 14.602], [9.45, 3.431, 17.064], [5.552, 5.36, 14.149], [6.07, 6.988, 11.226], [4.598, 6.42, 16.564], [2.579, 5.923, 10.309], [8.033, 3.837, 18.493], [5.684, 9.472, 16.923], [7.144, 6.449, 13.018], [6.012, 10.663, 19.808], [6.352, 6.033, 17.858], [7.205, 4.456, 12.26], [5.955, 7.745, 14.688], [4.484, 9.478, 18.976], [4.197, 10.252, 15.658], [1.583, 2.022, 15.995], [0.673, 3.517, 18.376], [7.163, 10.302, 14.45], [2.216, 7.176, 17.557], [9.862, 8.374, 19.74], [8.021, 9.291, 19.184], [0.29, 9.912, 16.24], [2.444, 0.79, 19.78], [9.234, 5.46, 16.547], [9.538, 5.732, 19.963], [1.871, 5.794, 13.404], [4.804, 3.437, 13.154], [9.773, 1.847, 12.75]]}, "run_times": ["melt and quench of 2 cells with the learned potential PET-MAD, 64 runs (174 atoms): 2,103 to 5,799 s each on 4 vCPUs (AMD EPYC, Intel Xeon).", "r²SCAN relaxation, 127 runs (174 atoms): 125 to 728 s each on 16 vCPUs (AMD EPYC, Intel Xeon).", "HSE06 single point, 4 runs (174 atoms): 515 to 901 s each on 16 vCPUs (AMD EPYC)."]}